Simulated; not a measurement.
{"formula": "MgNiIn", "space_group": "Fddd", "property": "plasma frequency and Fermi velocity", "method": {"name": "r²SCAN", "program": "The DFT code and BoltzTraP2 26.3.1", "known_error": "In our tests on 28 metals, its plasma frequencies missed the measured ones by 13% in the median and were mostly too high, most of all in the magnets Fe and FeSn, at 1.7 and 2.6 times the measured."}, "notes": ["BoltzTraP2 interpolated the bands from 1268 irreducible k-points. The sums over the Fermi surface are at 300 K, without spin–orbit coupling. The plasma frequency is Drude's, unscreened. All electrons are taken to have one mean free path λ, which isn't calculated. Correlations that make electrons heavier are left out."], "structure": {"origin_choice": 2, "cell": {"a": 5.083, "b": 9.035, "c": 17.924}, "sites": [["Mg", "16f", 0.125, 0.2849, 0.125], ["Ni", "16g", 0.125, 0.125, 0.2531], ["In", "16g", 0.125, 0.125, 0.54]], "relaxed_in": "r²SCAN", "starting_structure": "a calculated one from the Alexandria database"}, "values": {"plasma_frequency_eV": 4.08, "rms_fermi_velocity_1e5_m_per_s": 6.84, "resistivity_times_mean_free_path_1e-16_ohm_m2": 21.5, "lowest_plasma_frequency_eV": 3.15, "highest_plasma_frequency_eV": 4.62, "resistivity_times_mean_free_path_along_best_axis_1e-16_ohm_m2": 18.1, "resistivity_times_mean_free_path_along_worst_axis_1e-16_ohm_m2": 31.2}, "ground_state": {"method": "r²SCAN", "program": "dft", "energy_above_hull_meV_per_atom": 0, "magnetic_order": "none"}, "notes_on_the_results": {"notes": ["The plasma frequency is 4.62 eV along a, 4.32 along c and 3.15 along b, with a root mean square of 4.08. On their own k-mesh, these sums have 0.23 states per eV and atom at the Fermi level.", "The resistivity times λ is 18.1 × 10⁻¹⁶ Ω m² along a, 19.0 along c and 31.2 along b, with a harmonic mean of 21.5."]}, "run_times": {"this_property": ["r²SCAN single point with band energies, 7 runs (12 atoms, 320 k-points): from 10 s (bands at 77 k-points) to 30 s (bands at 1,268 k-points) on 16 vCPUs (AMD EPYC), summing to 2.5 min.", "BoltzTraP2, band interpolation and Boltzmann transport, 4 runs (12 atoms): from 5 s (5 bands, 77 irreducible k-points) to 12 s (6 bands, 1,268 irreducible k-points) on 4 vCPUs (AMD EPYC), summing to 30 s.", "Together these used 43 vCPU-minutes."]}}